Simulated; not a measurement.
{"formula": "Tl3Sr2UTe6", "space_group": "C2/m", "property": "orbital make-up of the electronic states", "method": {"name": "r²SCAN+rVV10, with Löwdin's projections of the states", "program": "our DFT code", "known_error": "In our tests on 61 crystals, our DFT code and VASP agreed within 0.05 eV on a centre and 1 point on a share nine times in ten, but another choice of orbitals often changes a share by 10 to 60% of itself, and typically moves a centre by 0.1 eV, or by 0.3 for an early metal's d and 0.7 for a metal's p."}, "notes": ["Our DFT code projects the states on free atoms' orbitals, made orthogonal by Löwdin's method, and our own script averages over energy, so counts and shares are approximate.", "A shell's centre is the mean energy of the middle 80% of its filled states, over all its element's atoms, and its marks are the means around their 10% and 90% points. Its count includes its share of the bonds, so a formally empty shell has one too.", "In reality the 5f states of U are much changed by spin–orbit coupling and by correlation, which are left out, so their figures are only a rough guide.", "The shares of the highest filled and the lowest empty state are means over any states that are degenerate with them. Those within 0.3 eV can differ, since a flatter band nearby can outweigh that state.", "The rest of the states lies in shells that aren't named, such as most elements' outer s, or in no orbital, as between the atoms. Most metals' empty p shells aren't projected on, so their neighbours' counts and shares take in part of that weight.", "The empty d shell of Sr is projected on for the shares, and not for the counts.", "The d shells of Sr and U are wide enough to take in part of the neighbours' states, so their weight in the filled states can be too high.", "These states are calculated without spin–orbit coupling, which would split Te 5p and Tl 6p.", "The remaining notes are on the crystal's structure and ground state.", "A partly filled 5f shell has several states in r²SCAN, and a calculation can end in one that is up to 0.1 eV per atom above the lowest, with another gap and another ranking of the magnetic orders.", "The ground state's moments on uranium are the spins alone, without the orbital moments that spin–orbit coupling brings. The real moments on uranium, and their order, may be quite different, or they may vanish.", "With moments on an open 5f shell, the gap in r²SCAN+rVV10 was typically one to two thirds of HSE06's in our tests, both without spin–orbit coupling, which may narrow them.", "r²SCAN+rVV10 can choose the wrong magnetic order, or give one to a crystal that really has none."], "caution": "The crystal's structure or ground state is in some doubt; see the notes after the results.", "structure": {"cell": {"a": 8.012, "b": 13.77, "c": 8.375, "beta": 108.32}, "sites": [["Tl", "2a", 0, 0, 0], ["Tl", "4g", 0, 0.3282, 0], ["Sr", "4h", 0, 0.165, 0.5], ["U", "2d", 0, 0.5, 0.5], ["Te", "4i", 0.2736, 0, 0.7314], ["Te", "8j", 0.2263, 0.3474, 0.7216]], "relaxed_in": "r²SCAN+rVV10", "starting_structure": "a calculated one from the Alexandria database"}, "values": {"filled_shells": {"Tl 6s": {"electrons_per_atom": 1.9, "centre_eV": -4.45, "lower_mark_eV": -5.5, "upper_mark_eV": -0.7}, "Tl 6p": {"electrons_per_atom": 1.1, "centre_eV": null, "lower_mark_eV": null, "upper_mark_eV": -1.1}, "U 6d": {"electrons_per_atom": 2.7, "centre_eV": null, "lower_mark_eV": null, "upper_mark_eV": -0.9}, "U 5f": {"electrons_per_atom": 2.9, "centre_eV": -0.71, "lower_mark_eV": -1.4, "upper_mark_eV": -0.3}, "Te 5s": {"electrons_per_atom": 1.7, "centre_eV": -10.1, "lower_mark_eV": -10.8, "upper_mark_eV": -9.0}, "Te 5p": {"electrons_per_atom": 4.6, "centre_eV": -1.56, "lower_mark_eV": -3.2, "upper_mark_eV": -0.6}}, "shares_within_0.3_eV_of_the_valence_band_top_percent": {"Te 5p": 53, "U 5f": 22, "Tl 6s": 16, "Sr 4d": 3, "U 6d": 2, "Tl 6p": 2, "Te 5s": 1, "the rest": 1}, "shares_within_0.3_eV_of_the_conduction_band_bottom_percent": {"U 5f": 60, "Te 5p": 27, "Sr 4d": 4, "Tl 6p": 3, "Tl 6s": 2, "Te 5s": 1, "the rest": 2}, "shares_of_the_highest_filled_state_percent": {"U 5f": 52, "Te 5p": 34, "Tl 6s": 10, "Tl 6p": 2, "Te 5s": 2, "the rest": 1}, "shares_of_the_lowest_empty_state_percent": {"U 5f": 62, "Te 5p": 27, "Tl 6p": 5, "Sr 4d": 3, "Tl 6s": 1, "Te 5s": 1, "the rest": 2}}, "ground_state": {"method": "r²SCAN+rVV10", "program": "our DFT code", "energy_above_hull_meV_per_atom": 18, "magnetic_order": "antiferromagnetic"}, "notes_on_the_results": {"notes": ["Part of Tl 6p lies far down, among the s bands, which pull its lower mark down to −10.2 eV, and can pull its centre too, which comes out at −3.35 eV, so neither is given as a value.", "Part of U 6d lies far down, among the s bands, which pull its lower mark down to −10.1 eV, and can pull its centre too, which comes out at −2.92 eV, so neither is given as a value.", "Energies are from the valence-band top, and states are counted down to −12 eV, or −17 for Tl 6s, Tl 6p, U 6d, Te 5s and Te 5p. A shell may have gaps between its marks, so its centre is a mean and needn't be a level. Weight in a distant band can pull a mark far out, and the centre too.", "The remaining notes are on the crystal's structure and ground state.", "The ground state's band edges weren't searched for again with spin–orbit coupling, so its gap with that may be too wide."]}, "run_times": {"this_property": ["Our DFT code, r²SCAN+rVV10 single point with density of states, 2 runs (24 atoms, 75 k-points, 256-point k-mesh for the density of states, spin-polarised): 7.4 to 11 min each on 16 vCPUs (Intel Xeon).", "Of these, the runs added for the analysis of the shells (methods run: r²SCAN+rVV10) used 2.0 vCPU-hours.", "Of these, the runs added for the analysis of the band edges (methods run: r²SCAN+rVV10) used 2.8 vCPU-hours.", "A calculation may also rest on runs that weren't added for it."]}}